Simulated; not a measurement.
{"formula": "Sc3Hf3MnSb2", "space_group": "P-62m", "property": "plasma frequency and Fermi velocity", "method": {"name": "r²SCAN", "program": "The DFT code and BoltzTraP2 26.3.1", "known_error": "In our tests on 28 metals, its plasma frequencies missed the measured ones by 13% in the median and were mostly too high, most of all in the magnets Fe and FeSn, at 1.7 and 2.6 times the measured."}, "notes": ["BoltzTraP2 interpolated the bands from 108 irreducible k-points. The sums over the Fermi surface are at 300 K, without spin–orbit coupling. The plasma frequency is Drude's, unscreened. All electrons are taken to have one mean free path λ, which isn't calculated. Correlations that make electrons heavier are left out.", "These are the figures of the magnetic order that is given, and can change much with that order.", "The remaining notes are on the crystal's structure and ground state.", "r²SCAN can give a metal moments that are too large, or that the real one lacks, and can choose the wrong order."], "structure": {"cell": {"a": 7.618, "c": 3.949}, "sites": [["Sc", "3f", 0.3959, 0, 0], ["Hf", "3g", 0.7693, 0, 0.5], ["Mn", "1a", 0, 0, 0], ["Sb", "2d", "1/3", "2/3", 0.5]], "relaxed_in": "r²SCAN", "starting_structure": "a calculated one from the Open Quantum Materials Database"}, "values": {"plasma_frequency_eV": 1.99, "rms_fermi_velocity_1e5_m_per_s": 1.92, "resistivity_times_mean_free_path_1e-16_ohm_m2": 27.2, "lowest_plasma_frequency_eV": 1.55, "highest_plasma_frequency_eV": 2.67, "resistivity_times_mean_free_path_along_best_axis_1e-16_ohm_m2": 16.1, "resistivity_times_mean_free_path_along_worst_axis_1e-16_ohm_m2": 41.6, "spin_polarisation_of_current_percent": 32}, "ground_state": {"method": "r²SCAN", "program": "dft", "energy_above_hull_meV_per_atom": 50, "magnetic_order": "ferromagnetic"}, "notes_on_the_results": {"notes": ["The plasma frequency is 1.55 eV in the ab plane and 2.67 along c, with a root mean square of 1.99.", "The resistivity times λ is 41.6 × 10⁻¹⁶ Ω m² in the ab plane and 16.1 along c, with a harmonic mean of 27.2.", "The mean plasma frequency is 1.62 eV for the majority spin and 1.16 eV for the minority spin, which add in squares. In these sums the two spins have 0.76 and 0.14 states per eV and atom, with root-mean-square velocities of 1.71 and 2.80 × 10⁵ m/s. With one relaxation time, the current's spin polarisation is 32%, in favour of the majority spin."]}, "run_times": {"this_property": ["r²SCAN single point with band energies, 3 runs (9 atoms, 624 k-points, spin-polarised): from 26 s (bands at 49 k-points) to 81 s (bands at 320 k-points) on 16 vCPUs (AMD EPYC), summing to 2.4 min.", "BoltzTraP2, band interpolation and Boltzmann transport, 2 runs (9 atoms, 11 bands): 5 s (49 irreducible k-points) and 5 s (108 irreducible k-points) on 4 vCPUs (AMD EPYC).", "Together these used 39 vCPU-minutes."]}}